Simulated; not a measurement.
{"formula": "SnO2", "space_group": "P4_2/mnm", "property": "point defect", "of": {"defect": "Ni on Sn's site"}, "method": {"name": "HSE06 supercell at one k-point, with the atoms held where r²SCAN left them after a search in PBEsol, and corrected for its size", "program": "VASP 6.6.1, with our DFT code for the band gap and the permittivities, and pydefect 0.10.1 for the correction", "known_error": "Twelve levels of V to Ni in five semiconductors, none an oxide or halide, lay 0.2 eV too near the valence band on average and up to 0.75."}, "notes": ["Charges from +2 to −4 were calculated, in a supercell of 72 atoms whose images lie 9.5 Å apart. There, at one mean-value k-point, away from Γ, VASP relaxed 32 defect structures with PBEsol, and then, with r²SCAN, the best at each charge that the defect held. A relaxation stops, often at its first step in the second functional, once it is predicted to gain under 4 meV more in the first or 8 meV in the second, and that gain is counted. One that runs out of steps may have up to 50 meV left. The size correction (after Kumagai and Oba) uses a static permittivity of 9.6 to 11.9 by axis.", "Where Ni has a partly filled d or f shell, its levels are less sure, since its structures and spins are r²SCAN's, and a hybrid too can misplace such a shell.", "Only the nearest neighbours are listed, so longer bonds may be left out.", "The remaining notes are on the crystal's structure and ground state.", "The gap of an oxide of Zn, Cd, In or tetravalent Sn in r²SCAN is often half the real one."], "caution": "Some of these results are doubtful; see the notes after them.", "structure": {"cell": {"a": 4.76, "c": 3.201}, "sites": [["Sn", "2a", 0, 0, 0], ["O", "4f", 0.3059, 0.3059, 0]], "relaxed_in": "r²SCAN", "starting_structure": "a calculated one from the Materials Project"}, "values": {"host_band_gap_eV": 2.84, "stable_charges": [2, 0, -1, -2], "transition_levels": [{"charges": "+2/0", "above_valence_band_eV": 0.32, "below_conduction_band_eV": 2.52}, {"charges": "0/-1", "above_valence_band_eV": 1.32, "below_conduction_band_eV": 1.52}, {"charges": "-1/-2", "above_valence_band_eV": 1.87, "below_conduction_band_eV": 0.97}]}, "ground_state": {"method": "r²SCAN", "program": "our DFT code", "energy_above_hull_meV_per_atom": 0, "magnetic_order": "none"}, "notes_on_the_results": {"notes": ["VASP then ran HSE06 on five of the defect's structures and on the perfect cell, with the atoms held. Those are the states that were stable in r²SCAN or might become so, and the hybrid hasn't tested any other charge. The valence-band top is the perfect cell's highest level, moved by r²SCAN's step from its k-point to the true top, and the gap of 2.8 eV is HSE06's by our DFT code. These values leave out spin–orbit coupling, which hardly changes the ground state's gap.", "As the Fermi level rises through the gap, the defect's charge goes from +2 to 0, then −1, then −2. (+2/0) lies 0.32 eV above the valence-band top and 2.52 eV below the conduction-band bottom. It takes more than one electron at once (negative U), and there the charge +1 lies 0.32 eV higher. (0/−1) lies 1.32 eV above the valence-band top and 1.52 eV below the conduction-band bottom. (−1/−2) lies 1.87 eV above the valence-band top and 0.97 eV below the conduction-band bottom.", "Counting from the valence-band top, the study from r²SCAN's energies, in the same gap, has (+2/0) at 0.23 eV; (0/−1) at 1.98 eV; (−1/−2) at 2.47 eV.", "At a charge of −2, with two unpaired electrons and 88% of the atoms' spin on one Ni, it has 6 O at 2.05 to 2.08 Å, where Sn had 6 O at 2.06 Å. At a charge of −1, with one unpaired electron and 78% of the atoms' spin on one Ni, it has 6 O at 1.93 to 2.05 Å, where Sn had 6 O at 2.06 Å. At a charge of 0, it has 6 O at 1.93 Å, where Sn had 6 O at 2.06 Å. At a charge of +2, it has 6 O at 1.83 to 1.94 Å, where Sn had 6 O at 2.06 Å, and one O atom has moved 1.0 Å off its site.", "At a charge of +2, HSE06 leaves a force of 1.2 eV/Å, net of any in the perfect cell, on an atom, so that state might gain up to some tenths of an eV by relaxing.", "In the study in r²SCAN, the last hole at a charge of +2 is bound hardly more deeply, if at all, than one that traps itself in the perfect crystal, which gains 0.19 eV with its self-interaction avoided. So it may belong or pass to the host, and that charge may not be stable. HSE06 often makes so wide a gap too narrow, by a few tenths of an eV or, in the widest, by over 2 eV, so levels may lie further from one edge or both than is given, and one just inside the true gap may be missed.", "The remaining notes are on the crystal's structure and ground state.", "The crystal's relaxation began in space group Pnnm with 6 atoms in the primitive cell, and ended within 0.03 Å of the higher symmetry of space group P4_2/mnm."]}, "run_times": {"this_property": ["Our DFT code, r²SCAN single point (6 atoms, 175 k-points): 5 s on 4 vCPUs (AMD EPYC).", "Our DFT code, HSE06 single point (6 atoms, 175 k-points): 10 s on 16 vCPUs (AMD EPYC).", "Our DFT code, r²SCAN single point with band energies (6 atoms, 250 k-points, bands at 4 k-points): 5 s on 4 vCPUs (AMD EPYC).", "Our DFT code, r²SCAN DFPT Γ-point phonons, permittivity and Born charges with their ground state (6 atoms, 192 k-points, further k-points of its own for the field's response): 42 s on 4 vCPUs (AMD EPYC).", "pydefect, finite-size charge corrections, 39 runs: 2 to 3 s each on 4 vCPUs, summing to 85 s.", "Its runs, timed or not, include those on the perfect crystal, and the semilocal search for the defect's structures."]}}